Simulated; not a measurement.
{"formula": "C11H16N2O5S", "space_group": "P-1", "property": "relaxed structure and formation energy", "method": {"name": "r²SCAN+rVV10", "program": "dft", "known_error": "On molecular and organic crystals with hydrogen in our tests, none with a Hubbard U, it put 14 formation energies 0.1 eV per atom below their measured enthalpies, and made volumes 5% too small, on average. Its competing phases and elements may have used any of our builds. Put on one zero, their energies agreed within 0.13 meV per atom in nine of ten, but about one magnetic run in fifty ended in another state."}, "notes": ["The hull is built from a list of measured and predicted phases of these elements, in the same method. Most of those were relaxed by a learned potential and then loosely by DFT, which in a few left the potential's cell as it was.", "The formation energy leaves out zero-point energy, which matters with so much hydrogen, and in our tests those of compounds rich in N–H bonds lay 0.06 to 0.19 eV per atom below their measured enthalpies.", "The cohesive energy is relative to free atoms, and not to free molecules.", "An organic compound can lie far above the hull and still keep, since its bonds change only over high barriers.", "The groups are judged by their atoms' distances, and leave out bonds to metals.", "A label such as C1 counts that element's sites, in the structure's order.", "The formation energy is relative to graphite, H₂ molecules, O₂ molecules, N₂ molecules and orthorhombic S₈.", "Our list of phases has no other structure of this formula, so none was compared.", "In a crystal of molecules, the gap in r²SCAN+rVV10 was typically 35 to 45% narrower than by G₀W₀ in our tests."], "values": {"formation_energy_eV_per_atom": -0.277, "energy_above_hull_meV_per_atom": 276, "cohesive_energy_eV_per_atom": 4.54, "band_gap_eV": 2.14, "gap_is_direct": false, "least_direct_gap_eV": 2.16, "density_g_per_cm3": 1.52, "volume_Å3_per_atom": 8.99, "magnetic_order": "none", "covalent_groups_of_non_metals_per_formula_unit": {"C2H6OS": 1, "C9H10N2O4": 1}, "dimensions_of_bonding": 0, "is_polar": false, "nearest_neighbours_Å": {"H–O": 0.99, "H–N": 1.03, "C–H": 1.08, "O–N": 1.23, "C–O": 1.24, "C–C": 1.39, "O–S": 1.52}, "neighbours": {"C1 and C11": "3 H at 1.09 Å and 1 S at 1.79 Å", "C2": "3 H at 1.09 Å and 1 C at 1.50 Å", "C3": "1 O at 1.24 Å, 1 N at 1.35 Å and 1 C at 1.50 Å", "C4, C8 and C9": "1 H at 1.08 to 1.09 Å and 2 C at 1.39 to 1.40 Å (C–C–C 118 to 121°)", "C5 and C10": "2 C at 1.39 to 1.40 Å and 1 N at 1.40 to 1.46 Å", "C6": "2 H at 1.10 Å (108° apart), 1 O at 1.41 Å and 1 C at 1.50 Å (O–C–C 110°)", "C7": "3 C (2 at 1.39 and 1 at 1.50 Å)", "H1, H2, H3, H4, H5, H6, H8, H10, H11, H12, H13, H14, H15 and H16": "1 C at 1.08 to 1.10 Å", "H7": "1 N at 1.03 Å, facing 1 O at 1.78 Å (N–H···O 172°)", "H9": "1 O at 0.99 Å, facing 1 O at 1.65 Å (O–H···O 171°)", "O1": "1 S at 1.52 Å", "O2": "1 C at 1.24 Å", "O3": "1 H at 0.99 Å and 1 C at 1.41 Å", "O4 and O5": "1 N at 1.23 Å", "N1": "1 H at 1.03 Å and 2 C at 1.35 and 1.40 Å (C–N–C 128°)", "N2": "2 O at 1.23 Å (123° apart) and 1 C at 1.46 Å", "S": "1 O at 1.52 Å and 2 C at 1.79 Å"}, "lowest_mixture_of_other_formulas": [{"formula": "H2O", "space_group": "R-3", "share_of_atoms": 0.314, "formation_energy_eV_per_atom": -1.067, "structure_is_from": "the Materials Project"}, {"formula": "C", "share_of_atoms": 0.305}, {"formula": "(NH4)2S", "space_group": "Fm-3m", "share_of_atoms": 0.183, "formation_energy_eV_per_atom": -0.377, "structure_is_from": "OQMD"}, {"formula": "(NH4)2CO3·H2O", "space_group": "Pnma", "share_of_atoms": 0.162, "formation_energy_eV_per_atom": -0.855, "structure_is_from": "OQMD"}, {"formula": "(NH4)2S5", "space_group": "P2_1/c", "share_of_atoms": 0.036, "formation_energy_eV_per_atom": -0.3, "structure_is_from": "the Materials Project"}], "energy_above_that_mixture_meV_per_atom": 276}, "structure": {"cell": {"a": 7.03, "b": 10.074, "c": 10.265, "alpha": 66.03, "beta": 76.12, "gamma": 73}, "sites": [["C", "2i", 0.0307, 0.1888, 0.3525], ["C", "2i", 0.1954, 0.379, 0.7485], ["C", "2i", 0.2259, 0.2383, 0.8782], ["C", "2i", 0.2371, 0.8555, 0.9207], ["C", "2i", 0.2471, 0.9681, 0.964], ["C", "2i", 0.2442, 0.5914, 0.9639], ["C", "2i", 0.2553, 0.7083, 0.0154], ["C", "2i", 0.2736, 0.9324, 0.1059], ["C", "2i", 0.2791, 0.6719, 0.1573], ["C", "2i", 0.2866, 0.7855, 0.198], ["C", "2i", 0.4132, 0.1756, 0.3636], ["H", "2i", 0.0694, 0.2497, 0.2383], ["H", "2i", 0.0737, 0.069, 0.3763], ["H", "2i", 0.0675, 0.4588, 0.7783], ["H", "2i", 0.1287, 0.7768, 0.6124], ["H", "2i", 0.1001, 0.6239, 0.9233], ["H", "2i", 0.168, 0.3631, 0.6563], ["H", "2i", 0.2019, 0.1236, 0.7614], ["H", "2i", 0.2128, 0.8856, 0.8106], ["H", "2i", 0.2627, 0.378, 0.0357], ["H", "2i", 0.2813, 0.0159, 0.1432], ["H", "2i", 0.2893, 0.5592, 0.234], ["H", "2i", 0.3268, 0.4277, 0.7173], ["H", "2i", 0.3644, 0.5885, 0.8734], ["H", "2i", 0.4226, 0.2522, 0.2519], ["H", "2i", 0.4352, 0.0614, 0.3705], ["H", "2i", 0.4792, 0.8153, 0.5813], ["O", "2i", 0.1463, 0.1222, 0.6019], ["O", "2i", 0.2496, 0.2394, 0.9935], ["O", "2i", 0.262, 0.4515, 0.0767], ["O", "2i", 0.2869, 0.6266, 0.4357], ["O", "2i", 0.3524, 0.8421, 0.3773], ["N", "2i", 0.2256, 0.1123, 0.8609], ["N", "2i", 0.3098, 0.7487, 0.347], ["S", "2i", 0.1673, 0.2343, 0.4495]], "relaxed_in": "r²SCAN+rVV10", "before_relaxation": {"source": "a measured one from the Crystallography Open Database", "space_group": "P-1", "cell": {"a": 7.212, "b": 10.172, "c": 10.412, "alpha": 65.9, "beta": 76.89, "gamma": 74.01}, "sites": [["C", "2i", 0.0368, 0.1896, 0.3558], ["C", "2i", 0.1964, 0.3784, 0.7486], ["C", "2i", 0.2231, 0.2392, 0.8791], ["C", "2i", 0.2386, 0.8575, 0.9214], ["C", "2i", 0.2466, 0.9693, 0.9645], ["C", "2i", 0.2482, 0.595, 0.963], ["C", "2i", 0.2568, 0.7115, 0.0149], ["C", "2i", 0.2726, 0.9339, 0.1049], ["C", "2i", 0.2804, 0.6751, 0.1555], ["C", "2i", 0.2867, 0.7879, 0.1955], ["C", "2i", 0.4074, 0.1815, 0.3663], ["H", "2i", 0.0612, 0.2457, 0.2562], ["H", "2i", 0.0771, 0.0865, 0.3722], ["H", "2i", 0.0845, 0.4475, 0.7689], ["H", "2i", 0.0997, 0.7882, 0.6121], ["H", "2i", 0.1301, 0.6233, 0.9201], ["H", "2i", 0.1779, 0.3556, 0.6721], ["H", "2i", 0.2122, 0.1232, 0.7779], ["H", "2i", 0.2207, 0.8813, 0.8282], ["H", "2i", 0.251, 0.393, 0.047], ["H", "2i", 0.2801, 0.0056, 0.1362], ["H", "2i", 0.2915, 0.5785, 0.2201], ["H", "2i", 0.3098, 0.4204, 0.7219], ["H", "2i", 0.3583, 0.5868, 0.8913], ["H", "2i", 0.4197, 0.245, 0.2681], ["H", "2i", 0.426, 0.0817, 0.3735], ["H", "2i", 0.4961, 0.811, 0.5882], ["O", "2i", 0.1536, 0.1232, 0.6009], ["O", "2i", 0.2428, 0.2415, 0.9929], ["O", "2i", 0.2515, 0.4578, 0.0763], ["O", "2i", 0.2892, 0.6285, 0.431], ["O", "2i", 0.3474, 0.8442, 0.3749], ["N", "2i", 0.2253, 0.1137, 0.8615], ["N", "2i", 0.3098, 0.7509, 0.3441], ["S", "2i", 0.1703, 0.2355, 0.4511]]}}, "measured": ["Measured at 89 K: a = 7.212 Å, b = 10.172 Å, c = 10.412 Å, α = 65.90°, β = 76.89° and γ = 74.01° (Acta Crystallographica E, 2007; COD 2215631). The relaxed volume is 5.3% smaller. In the measured cell, the relaxed fractional coordinates put every atom but H within 0.09 Å of its measured place, and every H within 0.22 Å. A measured place of H is often rough, above all where it was found with X-rays, which hardly see H and put it too near the atom that it is bonded to."], "notes_on_the_results": {"notes": ["DFT reaches this structure both by itself and after a learned potential has taken the relaxation's first steps. No distortion of lower symmetry was looked for, except any that an order of spins or orbitals brings, so the crystal may be unstable against one.", "Its volume ends 5% smaller than in the measured structure from which it began. The calculation leaves out thermal and zero-point expansion.", "The strongest bonds, judged by their lengths, form separate C₉H₁₀O₄N₂ and C₂H₆OS groups, and the shortest contact between those is H–O at 1.65 Å. That joins two of one kind of part, and not parts of different kinds. Between atoms other than H it is O–O at 2.63 Å.", "No moments survive from a start with parallel spins.", "The band gap is indirect, from the zone-boundary point k = (0, 0.5, 0) to the zone-boundary point k = (0.5, 0.5, 0.5). The least direct gap lies at the zone-boundary point k = (0, 0, 0.5). Here k is in the reciprocal axes of the conventional cell."]}, "run_times": {"relaxation_and_ground_state": ["The learned potential PET-MAD, first guess at the structure, which DFT may not use (70 atoms): 29 s on 4 vCPUs (Intel Xeon).", "r²SCAN+rVV10 single point, 2 runs (70 atoms, 18 k-points, spin-polarised): 11 to 13 s each on 16 vCPUs (AMD EPYC).", "r²SCAN+rVV10 relaxation, 4 runs (70 atoms): from 22 s (72 k-points, 2 steps) to 63 s (18 k-points, 17 steps) on 16 vCPUs, summing to 2.2 min.", "r²SCAN+rVV10 single point with band energies, 3 runs (70 atoms, 18 k-points): from 15 s (bands at 15 k-points) to 30 s (bands at 38 k-points) on 16 vCPUs, summing to 65 s.", "Together these used 62 vCPU-minutes."]}}